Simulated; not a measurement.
{"formula": "Fe2Ti3P6O24Te", "space_group": "P1", "property": "band gap", "method": {"name": "HSE06, without phonons or spin–orbit coupling, but for the values that name the coupling", "program": "dft", "known_error": "In our tests on 44 magnetic insulators of 3d metals, HSE06 missed the measured gap, mostly an edge of absorption, by 0.7 eV on average, and was usually too wide."}, "notes": ["The least direct gap is taken within one spin.", "HSE06's band edges were sought on its k-mesh, at points where the ground state's bands lie at or near their edges, and where its own levels pointed to a narrower gap. So a place that symmetry doesn't fix is usually taken from those bands, and is only rough.", "HSE06 can hold up moments and open a false gap in a compound that is really a metal, as many with one d electron or a mixed valence are.", "That is with the moments along c, and is only an estimate, since a magnet's band edges may be other states in the two methods.", "Coordinates of k are in the reciprocal axes of the conventional cell.", "The remaining notes are on the crystal's structure and ground state.", "r²SCAN+U can choose the wrong magnetic order, or give one to a crystal that really has none.", "With a U, an order of the d orbitals can distort a crystal far more than it really does."], "caution": "The crystal's structure or ground state is in some doubt; see the notes after the results.", "structure": {"cell": {"a": 8.452, "b": 8.508, "c": 8.532, "alpha": 61.63, "beta": 61.89, "gamma": 61.89}, "sites": [["Fe", "1a", 0, 0, 0], ["Fe", "1a", 0.4969, 0.504, 0.4969], ["Ti", "1a", 0.1396, 0.1406, 0.1373], ["Ti", "1a", 0.3479, 0.3474, 0.352], ["Ti", "1a", 0.6446, 0.6477, 0.6439], ["P", "1a", 0.0628, 0.447, 0.7421], ["P", "1a", 0.2418, 0.9478, 0.5429], ["P", "1a", 0.4429, 0.7433, 0.0639], ["P", "1a", 0.5413, 0.2457, 0.9499], ["P", "1a", 0.7423, 0.0595, 0.4414], ["P", "1a", 0.944, 0.5374, 0.249], ["O", "1a", 0.0564, 0.2587, 0.9021], ["O", "1a", 0.0647, 0.589, 0.8041], ["O", "1a", 0.0762, 0.9395, 0.7392], ["O", "1a", 0.1083, 0.4882, 0.3125], ["O", "1a", 0.1797, 0.9816, 0.3877], ["O", "1a", 0.2512, 0.9019, 0.0561], ["O", "1a", 0.257, 0.414, 0.5858], ["O", "1a", 0.2996, 0.113, 0.5018], ["O", "1a", 0.389, 0.1823, 0.9754], ["O", "1a", 0.3995, 0.7586, 0.5717], ["O", "1a", 0.4051, 0.5824, 0.2523], ["O", "1a", 0.4888, 0.3024, 0.1189], ["O", "1a", 0.5258, 0.6789, 0.8962], ["O", "1a", 0.5696, 0.4063, 0.7636], ["O", "1a", 0.5763, 0.8057, 0.0788], ["O", "1a", 0.5832, 0.2515, 0.4123], ["O", "1a", 0.6732, 0.8975, 0.5033], ["O", "1a", 0.7383, 0.0819, 0.9451], ["O", "1a", 0.7527, 0.5642, 0.4057], ["O", "1a", 0.8055, 0.0513, 0.5868], ["O", "1a", 0.9001, 0.5208, 0.6709], ["O", "1a", 0.9012, 0.0623, 0.2516], ["O", "1a", 0.9415, 0.7334, 0.0847], ["O", "1a", 0.9756, 0.3871, 0.1818], ["Te", "1a", 0.8466, 0.8423, 0.8527]], "relaxed_in": "r²SCAN+U (U = 2.5 eV on Fe and 1.4 eV on Ti)", "starting_structure": "a calculated one from the Materials Project"}, "values": {"band_gap_eV": 1.66, "gap_type": "indirect, but nearly direct", "valence_top_at": "near k = (0.01, 0.25, 0.31)", "conduction_bottom_at": "zone-boundary point k = (0.5, 0.5, 0.5)", "least_direct_gap_eV": 1.68, "least_direct_gap_at": "zone-boundary point k = (0, 0.5, 0.5)", "band_gap_with_spin_orbit_eV": 1.66, "sizes_of_the_largest_moments_within_atomic_spheres_μB": {"Fe": 3.54, "Ti": 0.7}}, "ground_state": {"method": "r²SCAN+U", "program": "dft", "energy_above_hull_meV_per_atom": 89, "band_gap_eV": 0.76, "band_gap_with_spin_orbit_eV": 0.76, "magnetic_order": "ferrimagnetic", "kind_of_order_is_decided_in_this_method": false}, "notes_on_the_results": {"notes": ["Both edges belong to the minority spin.", "Spin–orbit coupling doesn't change the gap in r²SCAN+U on this structure, and so is taken not to change HSE06's.", "The remaining notes are on the crystal's structure and ground state.", "The crystal's relaxation moved far from the starting structure.", "The crystal's relaxation began in space group R3 with 36 atoms in the primitive cell, and didn't keep that symmetry.", "The magnetic order is undecided, since the lowest states are too close to rank with confidence."]}, "run_times": {"this_property": ["HSE06 single point with band energies (36 atoms, 3×3×3 k-mesh, bands at 8 k-points, spin-polarised): 3.4 min on 32 vCPUs (AMD EPYC)."]}}